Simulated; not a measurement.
{"formula": "ZnRu2(NH3)6Br7", "space_group": "P2_1/m", "property": "orbital make-up of the electronic states", "method": {"name": "r²SCAN+rVV10, with Löwdin's projections of the states", "program": "our DFT code", "known_error": "In our tests on 61 crystals, our DFT code and VASP agreed within 0.05 eV on a centre and 1 point on a share nine times in ten, but another choice of orbitals often changes a share by 10 to 60% of itself, and typically moves a centre by 0.1 eV, or by 0.3 for an early metal's d and 0.7 for a metal's p."}, "notes": ["Our DFT code projects the states on free atoms' orbitals, made orthogonal by Löwdin's method, and our own script averages over energy, so counts and shares are approximate.", "A shell's centre is the mean energy of the middle 80% of its filled states, over all its element's atoms, and its marks are the means around their 10% and 90% points. Its count includes its share of the bonds, so a formally empty shell has one too.", "What a shell has below the lowest energy that is counted, as in the 2s bands of N, O and F, is left out, so its count can be short.", "In our tests against measurement (in arXiv:1505.05245 and arXiv:2007.11150), r²SCAN put the d states of Zn and Cd 1.6 to 3.2 eV too high.", "Energies are from the valence-band top, and states are counted down to −12 eV, or −17 for Zn 3d. A shell may have gaps between its marks, so its centre is a mean and needn't be a level. Weight in a distant band can pull a mark far out, and the centre too.", "The shares of the highest filled and the lowest empty state are means over any states that are degenerate with them. Those within 0.3 eV can differ, since a flatter band nearby can outweigh that state.", "The rest of the states lies in shells that aren't named, such as most elements' outer s, or in no orbital, as between the atoms. Most metals' empty p shells aren't projected on, so their neighbours' counts and shares take in part of that weight.", "These states are calculated without spin–orbit coupling, which would split Br 4p.", "The remaining notes are on the crystal's structure and ground state.", "Without a U, the gap in r²SCAN+rVV10 of a compound with moments on an open d shell can be several times too narrow.", "r²SCAN+rVV10 can choose the wrong magnetic order, or give one to a crystal that really has none."], "caution": "The crystal's structure or ground state is in some doubt; see the notes after the results.", "structure": {"cell": {"a": 8.979, "b": 10.153, "c": 10.067, "beta": 95.64}, "sites": [["Zn", "2e", 0.2464, 0.25, 0.0115], ["Ru", "2e", 0.6987, 0.25, 0.6444], ["Ru", "2e", 0.8487, 0.25, 0.4056], ["N", "2e", 0.4644, 0.25, 0.6309], ["N", "2e", 0.7175, 0.25, 0.222], ["N", "4f", 0.0123, 0.6044, 0.6647], ["N", "4f", 0.2962, 0.6053, 0.2064], ["H", "2e", 0.4184, 0.25, 0.7199], ["H", "2e", 0.607, 0.25, 0.2386], ["H", "4f", -0.0212, 0.6319, 0.7548], ["H", "4f", 0.0657, 0.516, 0.6794], ["H", "4f", 0.0821, 0.0874, 0.398], ["H", "4f", 0.2023, 0.6128, 0.1407], ["H", "4f", 0.2988, 0.5121, 0.2449], ["H", "4f", 0.266, 0.6687, 0.8343], ["H", "4f", 0.3857, 0.6086, 0.1507], ["H", "4f", 0.423, 0.1693, 0.5797], ["Br", "2e", 0.3317, 0.25, 0.2492], ["Br", "2e", 0.9781, 0.25, 0.0153], ["Br", "2e", 0.9874, 0.25, 0.6406], ["Br", "4f", 0.3156, 0.5637, 0.526], ["Br", "4f", 0.3259, 0.0635, 0.8925]], "relaxed_in": "r²SCAN+rVV10", "starting_structure": "a calculated one from the Materials Project"}, "values": {"filled_shells": {"Zn 3d": {"electrons_per_atom": 10.0, "centre_eV": -6.65, "lower_mark_eV": -6.7, "upper_mark_eV": -6.1}, "Ru 4d": {"electrons_per_atom": 6.8, "centre_eV": -1.64, "lower_mark_eV": -5.5, "upper_mark_eV": -0.1}, "N 2p": {"electrons_per_atom": 4.2, "centre_eV": -7.25, "lower_mark_eV": -8.7, "upper_mark_eV": -4.3}, "H 1s": {"electrons_per_atom": 0.5, "centre_eV": -8.2, "lower_mark_eV": -8.7, "upper_mark_eV": -5.4}, "Br 4p": {"electrons_per_atom": 5.5, "centre_eV": -2.82, "lower_mark_eV": -4.7, "upper_mark_eV": -1.7}}, "shares_within_0.3_eV_of_the_valence_band_top_percent": {"Ru 4d": 82, "Br 4p": 14, "H 1s": 2, "N 2p": 1, "the rest": 1}, "shares_within_0.3_eV_of_the_conduction_band_bottom_percent": {"Ru 4d": 85, "Br 4p": 11, "H 1s": 3, "the rest": 1}, "shares_of_the_highest_filled_state_percent": {"Ru 4d": 77, "Br 4p": 19, "H 1s": 2, "N 2p": 1, "the rest": 1}, "shares_of_the_lowest_empty_state_percent": {"Ru 4d": 85, "Br 4p": 10, "H 1s": 3, "the rest": 1}, "other_spins_edge_below_the_valence_band_top_eV": 0.09, "other_spins_edge_above_the_conduction_band_bottom_eV": 1.27, "top_and_bottom_have_opposite_spins": true}, "ground_state": {"method": "r²SCAN+rVV10", "program": "our DFT code", "energy_above_hull_meV_per_atom": 28, "magnetic_order": "ferromagnetic", "kind_of_order_is_decided_in_this_method": false}, "notes_on_the_results": {"notes": ["The remaining notes are on the crystal's structure and ground state.", "The magnetic order is undecided, since the lowest states are too close to rank with confidence.", "The ground state leaves out spin–orbit coupling, which is strong on Ru, and can change or remove the moments, and with them the order and any gap."]}, "run_times": {"this_property": ["Our DFT code, r²SCAN+rVV10 single point with density of states (68 atoms, 3×3×3 k-mesh, 252-point k-mesh for the density of states, spin-polarised): 9.4 min on 16 vCPUs (AMD EPYC)."]}}